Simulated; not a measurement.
{"formula": "Cs2RbKV2O7", "space_group": "C2/m", "property": "band gap", "method": {"name": "HSE06, without phonons or spin–orbit coupling, but for the values that name the coupling", "program": "dft"}, "notes": ["Coordinates of k are in the reciprocal axes of the conventional cell."], "values": {"band_gap_eV": 5.08, "gap_type": "indirect", "valence_top_at": "Γ", "conduction_bottom_at": "zone-boundary point k = (1, 0, 0)", "least_direct_gap_eV": 5.24, "least_direct_gap_at": "Γ", "band_gap_with_spin_orbit_eV": 5.07}, "structure": {"cell": {"a": 10.714, "b": 6.447, "c": 7.703, "beta": 102.58}, "sites": [["Cs", "4i", 0.3284, 0, 0.7974], ["Rb", "2a", 0, 0, 0], ["K", "2c", 0, 0, 0.5], ["V", "4i", 0.3678, 0, 0.3071], ["O", "2d", 0, 0.5, 0.5], ["O", "4i", 0.2228, 0, 0.3584], ["O", "8j", 0.113, 0.286, 0.8101]], "relaxed_in": "r²SCAN", "starting_structure": "a calculated one from the Open Quantum Materials Database"}, "ground_state": {"method": "r²SCAN", "program": "dft", "energy_above_hull_meV_per_atom": 8, "band_gap_eV": 3.89, "magnetic_order": "none"}, "notes_on_the_results": {"notes": ["The gap with spin–orbit coupling is HSE06's, less the 0.01 eV that the coupling takes from the gap in r²SCAN on this structure."], "on_the_method": {"known_error": "In our tests on 35 oxides of early transition metals to which it gave over 4 eV, HSE06's gap was always wider than the measured one, mostly an edge of absorption, by 1.0 eV on average."}}, "run_times": {"this_property": ["HSE06 single point with band energies (13 atoms, 3×3×3 k-mesh, bands at 7 k-points): 20 s on 16 vCPUs (Intel Xeon).", "r²SCAN+SOC single point with band energies (13 atoms, 36 k-points, with a search for the band edges over many further k-points): 11 s on 16 vCPUs (Intel Xeon).", "Together these used 8.3 vCPU-minutes.", "Of these, the runs added for a study of the band edges with spin–orbit coupling (methods run: r²SCAN+SOC) used 2.9 vCPU-minutes.", "A calculation may also rest on runs that weren't added for it."]}}